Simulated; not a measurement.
{"formula": "RbSrCo2Br8", "space_group": "P-1", "property": "magnetic ground state among collinear orders", "method": {"name": "r²SCAN+U+rVV10 (U = 2.3 eV on Co)", "program": "dft", "known_error": "On oxides and halides with a U in our tests, it told rightly whether a magnet has a net moment or is an antiferromagnet in 158 of 184, missed measured ordered moments by 0.3 μB on average, and gave an order to 10 of 11 that really have none. Its competing phases and elements may have used any of our builds. Put on one zero, their energies agreed within 0.13 meV per atom in nine of ten, but about one magnetic run in fifty ended in another state."}, "notes": ["The moments are spins alone, and a site's is that within a sphere whose radius is about 0.4 of its atom's shortest bond.", "A label such as Br3 counts that element's sites, in the structure's order.", "In our tests on five chlorides and bromides, the gap in r²SCAN with a U was up to 1.5 eV too narrow.", "With a U, an order of the d orbitals can distort a crystal far more than it really does."], "caution": "Some of these results are doubtful; see the notes after them.", "values": {"magnetic_order": "antiferromagnetic", "kind_of_order_is_decided_in_this_method": true, "net_moment_μB_per_formula_unit": 0.0, "site_moments_μB": {"Co": [2.62, -2.62], "Br3": [0.31, -0.31], "Br4": [0.05, -0.05], "Br1": [0.05, -0.05], "Br2": [0.07, -0.07]}, "list_of_orders": [{"order": "the ground state's order (spins opposed in none of the Co–Co pairs at 5.96 Å, none at 6.03 Å, none at 6.07 Å and all at 6.43 Å)", "energy_meV_per_magnetic_atom": -1.1}, {"order": "spins opposed in none of the Co–Co pairs at 5.96 Å, none at 6.03 Å, all at 6.07 Å and none at 6.43 Å", "energy_meV_per_magnetic_atom": -1.0}, {"order": "spins opposed in none of the Co–Co pairs at 5.96 Å, none at 6.03 Å, none at 6.07 Å and half at 6.43 Å", "energy_meV_per_magnetic_atom": -0.6}, {"order": "spins opposed in none of the Co–Co pairs at 5.96 Å, none at 6.03 Å, all at 6.07 Å and all at 6.43 Å", "energy_meV_per_magnetic_atom": -0.1}, {"order": "parallel spins", "energy_meV_per_magnetic_atom": 0}, {"order": "spins opposed in all of the Co–Co pairs at 5.96 Å, all at 6.03 Å, all at 6.07 Å and all at 6.43 Å", "energy_meV_per_magnetic_atom": 7.8}]}, "structure": {"cell": {"a": 6.824, "b": 6.885, "c": 10.196, "alpha": 106.46, "beta": 91.78, "gamma": 118.79}, "sites": [["Rb", "1a", 0, 0, 0], ["Sr", "1f", 0.5, 0, 0.5], ["Co", "2i", 0.2294, 0.4906, 0.7561], ["Br", "2i", 0.1029, 0.5175, 0.333], ["Br", "2i", 0.2031, 0.1156, 0.6907], ["Br", "2i", 0.2565, 0.6135, 0.0062], ["Br", "2i", 0.4324, 0.2171, 0.2923]], "relaxed_in": "r²SCAN+U+rVV10 (U = 2.3 eV on Co)", "starting_structure": "a calculated one from the Alexandria database"}, "ground_state": {"method": "r²SCAN+U+rVV10", "program": "dft", "energy_above_hull_meV_per_atom": 106}, "notes_on_the_results": {"notes": ["By their coarse meshes of k-points, the list's energies can be several meV off.", "The crystal's relaxation began in space group R-3 with 12 atoms in the primitive cell, and didn't keep that symmetry.", "Spins are parallel out to 6.07 Å, and opposed in all of the Co–Co pairs at 6.43 Å and in all at 6.46 Å. The spins form alternating (010) layers, 5.7 Å apart.", "This is the lowest state found from 23 collinear starts. The list's distances and energies, per Co, are from rougher runs with fewer k-points, on the structure relaxed from parallel spins. With the full k-points, and relaxed only where that promised a gain, this state lies 1.1 meV per Co below parallel spins. Relaxing this order promised next to no gain, so its structure is the one to which the parallel start relaxed. The list leaves out further states, from +0.2 up.", "By our own fit to the orders' energies, the couplings compete. So a non-collinear order, which this search leaves out, may be lower.", "The electrons with a U may settle in several states, and this is the lowest that a search found in this cell. The orbitals with a U have less symmetry than the starting structure, and the atoms were free to follow."]}}